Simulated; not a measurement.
{"formula": "BaAuGa2Ge", "space_group": "I4mm", "property": "relaxed structure and formation energy", "method": {"name": "r²SCAN", "program": "our DFT code", "known_error": "On alloys and other crystals with few anions or none in our tests, it missed measured formation enthalpies by 0.05 eV per atom and volumes by 1.5% on average. Its competing phases and elements may have used one too. Put on one zero, their energies agreed within 0.13 meV per atom in nine of ten, but about one magnetic run in fifty ended in another state."}, "notes": ["A learned potential took the relaxation's first steps, and DFT finished it. No distortion of lower symmetry was looked for, except any that an order of spins or orbitals brings, so the crystal may be unstable against one.", "The values with spin–orbit coupling rest on a further run, with no atom moved. All the others leave it out. In our tests on six compounds, our DFT code and VASP differed by 0.01 eV per atom on average in the coupling's effect on the formation energy.", "The hull is built from a list of measured and predicted phases of these elements, in the same method. Most of those were relaxed by a learned potential and then loosely by DFT, which in a few left the potential's cell as it was.", "In our tests the cohesive energies of 22 transition metals missed by 0.4 eV per atom on average, and a compound carries its elements' errors in proportion.", "The states at the Fermi level are averaged over about 0.1 eV.", "The formation energy is relative to bcc Ba, fcc Au, α-Ga and diamond Ge.", "Our list of phases has no other structure of this formula, so none was compared."], "structure": {"cell": {"a": 4.564, "c": 10.889}, "sites": [["Ba", "2a", 0, 0, 0], ["Au", "2a", 0, 0, 0.3668], ["Ga", "4b", 0, 0.5, 0.2486], ["Ge", "2a", 0, 0, 0.6113]], "relaxed_in": "r²SCAN", "before_relaxation": {"source": "a guess, made by putting other elements into another crystal's structure, and relaxing or resizing it with learned potentials", "space_group": "I4mm", "cell": {"a": 4.55, "c": 10.859}, "sites": [["Ba", "2a", 0, 0, 0], ["Au", "2a", 0, 0, 0.3665], ["Ga", "4b", 0, 0.5, 0.2489], ["Ge", "2a", 0, 0, 0.6107]]}}, "values": {"formation_energy_eV_per_atom": -0.582, "energy_above_hull_meV_per_atom": 0, "cohesive_energy_eV_per_atom": 3.59, "band_gap_eV": 0.0, "states_at_fermi_level_per_eV_per_atom": 0.33, "unenhanced_sommerfeld_coefficient_mJ_per_K2_per_mol_of_atoms": 0.79, "density_g_per_cm3": 8.0, "volume_Å3_per_atom": 22.68, "magnetic_order": "none", "formation_energy_with_spin_orbit_eV_per_atom": -0.594, "band_gap_with_spin_orbit_eV": 0.0, "states_at_fermi_level_with_spin_orbit_per_eV_per_atom": 0.34, "dimensions_of_bonding": 3, "is_polar": true, "nearest_neighbours_Å": {"Au–Ga": 2.62, "Au–Ge": 2.66, "Ba–Ge": 3.45}, "neighbours": {"Ba": "4 Ge at 3.45 Å, 4 Au at 3.54 Å and 8 Ga (4 at 3.54 and 4 at 3.56 Å)", "Au": "4 Ga at 2.62 Å, 1 Ge at 2.66 Å and 4 Ba at 3.54 Å", "Ga": "2 Au at 2.62 Å, 2 Ge at 2.73 Å, 4 Ga at 3.23 Å and 4 Ba (2 at 3.54 and 2 at 3.56 Å)", "Ge": "1 Au at 2.66 Å, 4 Ga at 2.73 Å and 4 Ba at 3.45 Å"}, "lowest_mixture_of_other_formulas": [{"formula": "BaAuGa3", "space_group": "Cmcm", "share_of_atoms": 0.627, "formation_energy_eV_per_atom": -0.594, "structure_is_by_analogy": true}, {"formula": "Ba4Au3Ge20", "space_group": "Pm-3n", "share_of_atoms": 0.204, "formation_energy_eV_per_atom": -0.365, "structure_is_from": "the Materials Project"}, {"formula": "Ba2AuGe3", "space_group": "Fmmm", "share_of_atoms": 0.097, "formation_energy_eV_per_atom": -0.731, "structure_is_from": "OQMD"}, {"formula": "BaAu3Ga2", "space_group": "Cmcm", "share_of_atoms": 0.071, "formation_energy_eV_per_atom": -0.591, "structure_is_from": "Alexandria"}], "energy_above_that_mixture_meV_per_atom": -22}, "notes_on_the_results": {"notes": ["The relaxed crystal is itself among the listed phases, one built by analogy with a form of BaAuIn₂Ge.", "No moments survive from a start with parallel spins."]}, "run_times": {"relaxation_and_ground_state": ["The learned potential PET-MAD, first guess at the structure, which DFT may not use (5 atoms): 19 s on 4 vCPUs (AMD EPYC).", "Our DFT code, r²SCAN single point, 4 runs (5 atoms): from 9 s (75 k-points, spin-polarised) to 14 s (864 k-points) on 4 vCPUs (AMD EPYC), summing to 44 s.", "Our DFT code, r²SCAN relaxation (5 atoms, 400 k-points, 5 steps): 14 s on 4 vCPUs (AMD EPYC).", "Our DFT code, r²SCAN relaxation (5 atoms, 864 k-points, 5 steps): 11 s on 16 vCPUs (AMD EPYC).", "Our DFT code, r²SCAN single point with band energies (5 atoms, 400 k-points, bands at 184 k-points): 25 s on 4 vCPUs (AMD EPYC).", "Our DFT code, r²SCAN single point with density of states (5 atoms, 243 k-points, 1,944-point k-mesh for the density of states): 21 s on 4 vCPUs (AMD EPYC).", "Our DFT code, r²SCAN+SOC single point with density of states (5 atoms, 243 k-points, 1,944-point k-mesh for the density of states): 26 s on 16 vCPUs (AMD EPYC).", "Together these used 18 vCPU-minutes."]}}